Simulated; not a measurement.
{"formula": "Li3P", "space_group": "P6_3/mmc", "property": "point defect", "of": {"defect": "O on P's site"}, "method": {"name": "DD-RSH-CAM supercell at one k-point, with the atoms held where r²SCAN left them after a search in PBEsol, and corrected for its size", "program": "VASP 6.6.1, with our DFT code for the band gap and the permittivities, and pydefect 0.10.1 for the correction", "known_error": "Seventeen donors' levels were 0.19 eV from measured ones on average, but the six deeper than 0.1 eV were 0.4 off and the worst 1.7."}, "notes": ["Charges from +1 to −1 were calculated, in a supercell of 64 atoms whose images lie 10.5 Å apart. There, at one mean-value k-point, away from Γ, VASP relaxed eleven defect structures with PBEsol, and then, with r²SCAN, the best at each charge that the defect held. A relaxation stops, often at its first step in the second functional, once it is predicted to gain under 4 meV more in the first or 8 meV in the second, and that gain is counted. One that runs out of steps may have up to 50 meV left. The size correction (after Kumagai and Oba) uses a static permittivity of 10.9 to 11.0 by axis.", "Only the nearest neighbours are listed, so longer bonds may be left out.", "A shallow level's depth isn't the hybrid's own, since the model takes its mass and permittivity from the study in r²SCAN."], "caution": "The crystal's structure or ground state is in some doubt; see the notes after the results.", "structure": {"cell": {"a": 4.229, "c": 7.557}, "sites": [["Li", "2b", 0, 0, 0.25], ["Li", "4f", "1/3", "2/3", 0.5843], ["P", "2c", "1/3", "2/3", 0.25]], "relaxed_in": "r²SCAN", "starting_structure": "a measured one from the Crystallography Open Database"}, "values": {"host_band_gap_eV": 1.68, "stable_charges": [1, 0], "transition_levels": [{"charges": "+1/0", "above_valence_band_eV": 1.65, "below_conduction_band_eV": 0.04, "kind": "shallow donor"}]}, "ground_state": {"method": "r²SCAN", "program": "our DFT code", "energy_above_hull_meV_per_atom": 0, "magnetic_order": "none"}, "notes_on_the_results": {"notes": ["VASP then ran DD-RSH-CAM on three of the defect's structures and on the perfect cell, with the atoms held. Those are the states that were stable in r²SCAN or might become so, and the hybrid hasn't tested any other charge. The valence-band top is the perfect cell's highest level, moved by r²SCAN's step from its k-point to the true top, and the gap of 1.7 eV is DD-RSH-CAM's by our DFT code. DD-RSH-CAM's share of exact exchange falls from 100% at short range to 16% at long range, which is the inverse of the crystal's electronic permittivity, and is half way between at 0.4 Å.", "As the Fermi level rises through the gap, the defect's charge goes from +1 to 0. (+1/0) is shallow: no deeper state of its electron was found, and a hydrogen-like model with a calculated band mass of 0.32 free-electron masses binds it by roughly 0.036 eV. No negative state was found to be stable in the gap.", "Counting from the valence-band top, the study from r²SCAN's energies, in HSE06's gap of 1.3 eV, has (+1/0) shallow, about 0.036 eV from the conduction-band bottom by a hydrogen-like model.", "At a charge of +1, it has 5 Li at 1.96 to 2.09 Å, where P had 11 Li at 2.44 to 2.74 Å (of which 6 Li are now 3.07 to 3.13 Å away).", "At a charge of −1 the extra electrons spread widely from each of the search's usual starting structures that settled in PBEsol, whose conduction band lies too low. So four distorted starting structures were relaxed again at a k-point where that band lies 0.78 eV higher. The lowest structure that kept those electrons localised was relaxed in r²SCAN at the usual k-point, and kept them there too.", "The remaining notes are on the crystal's structure and ground state.", "Learned potentials relaxed some other structures of this formula and put them higher, and DFT didn't calculate them, so one may still be lower.", "At its size, the gap in r²SCAN is typically 20 to 40% too narrow, by our tests, and can be under half the real one."]}, "run_times": {"this_property": ["Our DFT code, r²SCAN DFPT permittivity and Born charges with their ground state (8 atoms, 196 k-points, further k-points of its own for the field's response): 16 s on 4 vCPUs (AMD EPYC).", "Our DFT code, RPA@r²SCAN dielectric matrix at one q-point with its ground state (8 atoms, 4 k-points, 1,050 empty bands, 150 eV screening cutoff): 7 s on 16 vCPUs (Intel Xeon).", "Our DFT code, DD-RSH-CAM single point (8 atoms, 196 k-points): 19 s on 16 vCPUs (Intel Xeon).", "Our DFT code, DD-RSH-CAM's screened stand-in single point with band energies (8 atoms, 196 k-points, bands at 2 k-points): 14 s on 16 vCPUs (AMD EPYC).", "Our DFT code, r²SCAN single point (8 atoms, 108 k-points): 4 s on 4 vCPUs (Intel Xeon).", "Our DFT code, HSE06 single point with band energies (8 atoms, 196 k-points, bands at 2 k-points): 25 s on 16 vCPUs (Intel Xeon).", "Our DFT code, r²SCAN single point with band energies (8 atoms, 196 k-points, bands at 4 k-points): 6 s on 4 vCPUs (Intel Xeon).", "Our DFT code, r²SCAN DFPT Γ-point phonons, permittivity and Born charges with their ground state (8 atoms, 196 k-points, further k-points of its own for the field's response): 17 s on 16 vCPUs (Intel Xeon).", "pydefect, finite-size charge corrections, 12 runs: 2 to 3 s each on 4 vCPUs (AMD EPYC), summing to 27 s.", "Its runs, timed or not, include those on the perfect crystal, and the semilocal search for the defect's structures."]}}